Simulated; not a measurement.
{"formula": "Ca5GaBi6", "space_group": "C2/m", "property": "Bader charges", "method": {"name": "r²SCAN+rVV10, with Bader's analysis of the density", "program": "our DFT code", "known_error": "In our tests on over 100 crystals, our DFT code's and VASP's mean charges of an element differed by 0.01 e in the median, and by about 0.3 e at most, in perchlorates, where our DFT code's match a calculation with all the electrons."}, "notes": ["A Bader charge is not an oxidation state: in a salt it's usually smaller, and in an alloy it also counts how the atoms share the space.", "Our own script averages the atoms' charges, and gives any maximum of the density on a bond between two like atoms of a non-metal or metalloid to those atoms.", "Electrons between the atoms, as in an electride, count as an atom's unless the density has a maximum there.", "The values leave out spin–orbit coupling.", "The remaining notes are on the crystal's structure and ground state.", "The crystal's structure is within 0.1 Å of space group Immm."], "structure": {"cell": {"a": 16.363, "b": 8.961, "c": 5.044, "beta": 107.76}, "sites": [["Ca", "2a", 0, 0, 0], ["Ca", "4i", 0.1721, 0, 0.6717], ["Ca", "4i", 0.3556, 0, 0.3563], ["Ga", "2b", 0, 0.5, 0], ["Bi", "4h", 0, 0.2399, 0.5], ["Bi", "8j", 0.1685, 0.2472, 0.1674]], "relaxed_in": "r²SCAN+rVV10", "starting_structure": "a calculated one from the Alexandria database"}, "values": {"mean_charges_e": {"Ca": 1.35, "Ga": -0.08, "Bi": -1.12}, "mean_basin_volumes_Å3": {"Ca": 15.4, "Ga": 25.2, "Bi": 41.7}}, "ground_state": {"method": "r²SCAN+rVV10", "program": "our DFT code", "energy_above_hull_meV_per_atom": 105, "magnetic_order": "none"}, "run_times": {"this_property": ["Our DFT code, r²SCAN+rVV10 single point with Bader charges (12 atoms, 252 k-points): 22 s on 16 vCPUs (AMD EPYC)."]}}